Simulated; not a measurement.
{"formula": "CuSbS3", "space_group": "R-3", "property": "point defect", "of": {"defect": "F on S's site"}, "method": {"name": "r²SCAN+rVV10 supercell at one k-point, searched from several starting structures in PBEsol, corrected for its size, and set against HSE06's band edges", "program": "VASP 6.6.1, with our DFT code for the band edges and the permittivity, and pydefect 0.10.1 for the correction"}, "notes": ["Charges from +1 to −1 were calculated, in a supercell of 60 atoms whose images lie 11.3 Å apart. There, at one mean-value k-point, away from Γ, VASP relaxed twelve defect structures with PBEsol, and then, with r²SCAN+rVV10, the best at each charge that the defect held. A relaxation stops, often at its first step in the second functional, once it is predicted to gain under 4 meV more in the first or 8 meV in the second, and that gain is counted. One that runs out of steps may have up to 50 meV left. The size correction (after Kumagai and Oba) uses a static permittivity of 7.3 to 18.4 by axis, from our DFT code's perturbation theory with r²SCAN. That functional gives this crystal a direct gap of only 0.34 eV, so the permittivity is a rough one, from a coarse k-mesh that avoids the points of high symmetry.", "F₂ is taken as no richer than at 1000 K and 1 bar, and all else is at 0 K.", "Only the nearest neighbours are listed, so longer bonds may be left out.", "The remaining notes are on the crystal's structure and ground state.", "r²SCAN+rVV10 puts Cu's and Ag's filled d levels too high, so such a compound's gap is typically 0.6 to 1.1 eV too narrow, and can close."], "caution": "Some of these results are doubtful; see the notes after them.", "structure": {"cell": {"a": 6.282, "c": 18.16}, "sites": [["Cu", "6c", 0, 0, 0.0752], ["Sb", "6c", 0, 0, 0.3345], ["S", "18f", 0.0033, 0.3522, 0.9168]], "relaxed_in": "r²SCAN+rVV10", "starting_structure": "a calculated one from the Alexandria database"}, "values": {"host_band_gap_eV": 0.87, "stable_charges": [1, 0], "further_charges_may_be_stable": true, "transition_levels": [{"charges": "+1/0", "above_valence_band_eV": null, "below_conduction_band_eV": null}], "formation_energy_with_fermi_level_at_valence_band_top_eV": {"+1": 0.28, "0": null}, "formation_energy_with_fermi_level_in_mid_gap_eV": 0.72, "growth_for_these_energies": {"favours_the_defect": "most", "chemical_potentials_from_elements_at_0_K_eV": {"F": -3.09, "S": -0.03}, "in_equilibrium_with": ["the phases into which the crystal would decompose, in its place", "solid CuS₂ from the Materials Project", "solid Sb₂S₃ from the Materials Project", "solid Cu₉Sb₄S₁₂ (structure by analogy)", "solid SbF₃ from the Materials Project"]}}, "ground_state": {"method": "r²SCAN+rVV10", "program": "our DFT code", "energy_above_hull_meV_per_atom": 38, "magnetic_order": "none"}, "notes_on_the_results": {"notes": ["Aligned by the mean electrostatic potential, HSE06's valence-band top lies 0.46 eV below r²SCAN+rVV10's, and its conduction-band bottom 0.11 eV above r²SCAN+rVV10's, whose gap is 0.30 eV with the supercell's settings. These values leave out spin–orbit coupling, which narrows the ground state's gap by 0.02 eV. Unless it is said below, a deep level stays put while those edges move, so its depth changes by that edge's shift.", "The level (+1/0) isn't settled: at a charge of 0, not every starting structure settled in the search for a distortion that traps its electron. It isn't known whether the defect can turn negative.", "At a charge of +1, it has 2 Sb at 2.22 to 2.26 Å, where S had 1 Cu at 2.21 Å and 2 Sb at 2.54 Å (of which 1 Cu is now 2.92 Å away), and lies 0.6 Å off the site.", "These energies put the crystal 38 meV per atom above its competing phases of other formulas, so it is taken as level with them, which narrows the chemical potentials' range or fixes them.", "These further numbers aren't settled. With a calculated band mass of 0.13 free-electron masses, a hydrogen-like model would bind the electron at a charge of 0 by under 0.01 eV.", "These numbers aren't settled, and are only for information. With the Fermi level at the valence-band top, the formation energy came out at 1.14 eV or less at a charge of 0. A bound isn't a run's energy, but that of the next charge with a weakly bound carrier added."], "on_the_method": {"known_error": "Twenty donors' levels were 0.15 eV from measured ones on average, but the seven deeper than 0.1 eV were 0.4 off and the worst 1.4; formation energies were 0.5 eV off for Schottky and Frenkel pairs, nearly all in halides, and a like calculation of neutral oxygen vacancies was 0.8 eV off."}}, "run_times": {"this_property": ["Our DFT code, r²SCAN single point, 2 runs (10 atoms): 8 s (4×4×4 k-mesh) and 12 s (200 k-points) on 4 vCPUs (AMD EPYC).", "Our DFT code, r²SCAN single point with band energies (10 atoms, 100 k-points, bands at 112 k-points): 9 s on 16 vCPUs (AMD EPYC).", "Our DFT code, r²SCAN single point with band energies (10 atoms, 100 k-points, bands at 13 k-points): 15 s on 4 vCPUs (AMD EPYC).", "Our DFT code, HSE06 single point with band energies (10 atoms, 81 k-points, bands at 2 k-points): 77 s on 16 vCPUs (AMD EPYC).", "Our DFT code, HSE06 single point (10 atoms, 81 k-points): 57 s on 16 vCPUs (AMD EPYC).", "Our DFT code, r²SCAN single point with band energies (10 atoms, 98 k-points, bands at 4 k-points): 6 s on 4 vCPUs (AMD EPYC).", "Our DFT code, r²SCAN DFPT permittivity and Born charges with their ground state (10 atoms, 50 k-points): 2.4 min on 16 vCPUs (AMD EPYC).", "Our DFT code, r²SCAN DFPT Γ-point phonons with their ground state (10 atoms, 50 k-points): 8.3 min on 16 vCPUs (AMD EPYC).", "pydefect, finite-size charge corrections, 10 runs: 2 to 3 s each on 4 vCPUs (AMD EPYC), summing to 21 s.", "Its runs, timed or not, include those on the perfect crystal, and any on an element, but not those behind its hull of competing phases."]}}